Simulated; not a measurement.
{"formula": "Pb(NH3)2F2", "space_group": "C2/m", "property": "Bader charges", "method": {"name": "r²SCAN+rVV10, with Bader's analysis of the density", "program": "our DFT code", "known_error": "In our tests on over 100 crystals, our DFT code's and VASP's mean charges of an element differed by 0.01 e in the median, and by about 0.3 e at most, in perchlorates, where our DFT code's match a calculation with all the electrons."}, "notes": ["Sites are numbered by element in the order of the structure's list, and are given only where an element's atoms differ by 0.05 e or more.", "A Bader charge is not an oxidation state: in a salt it's usually smaller, and in an alloy it also counts how the atoms share the space.", "Our own script averages the atoms' charges, and gives any maximum of the density on a bond between two like atoms of a non-metal or metalloid to those atoms.", "The values leave out spin–orbit coupling.", "The remaining notes are on the crystal's structure and ground state.", "Without spin–orbit coupling, the gap in r²SCAN+rVV10 of a halide of Tl or Pb is typically about 10% too narrow.", "With spin–orbit coupling a gap in r²SCAN+rVV10 is usually too narrow, so it needn't be nearer the real one than the gap without."], "structure": {"cell": {"a": 8.75, "b": 7.473, "c": 3.755, "beta": 103.48}, "sites": [["Pb", "2a", 0, 0, 0], ["N", "4i", 0.3141, 0, 0.0881], ["H", "4i", 0.3328, 0, 0.831], ["H", "8j", 0.1286, 0.3905, 0.781], ["F", "4h", 0, 0.2116, 0.5]], "relaxed_in": "r²SCAN+rVV10", "starting_structure": "a calculated one from the Alexandria database"}, "values": {"mean_charges_e": {"Pb": 1.5, "N": -1.21, "H": 0.42, "F": -0.81}, "charges_of_unlike_sites_e": {"H1": 0.39, "H2": 0.44}, "mean_basin_volumes_Å3": {"Pb": 23.2, "N": 18.8, "H": 3.7, "F": 17.5}}, "ground_state": {"method": "r²SCAN+rVV10", "program": "our DFT code", "energy_above_hull_meV_per_atom": 32, "magnetic_order": "none"}, "run_times": {"this_property": ["Our DFT code, r²SCAN+rVV10 single point with Bader charges (11 atoms, 320 k-points): 10 s on 16 vCPUs (Intel Xeon)."]}}